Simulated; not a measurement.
{"formula": "Cu8AuZn4", "space_group": "Pmm2", "property": "Bader charges", "method": {"name": "r²SCAN, with Bader's analysis of the density", "program": "our DFT code", "known_error": "In our tests on over 100 crystals, our DFT code's and VASP's mean charges of an element differed by 0.01 e in the median, and by about 0.3 e at most, in perchlorates, where our DFT code's match a calculation with all the electrons."}, "notes": ["Sites are numbered by element in the order of the structure's list, and are given only where an element's atoms differ by 0.05 e or more.", "A Bader charge is not an oxidation state: in a salt it's usually smaller, and in an alloy it also counts how the atoms share the space.", "Our own script averages the atoms' charges, and gives any maximum of the density on a bond between two like atoms of a non-metal or metalloid to those atoms.", "Electrons between the atoms, as in an electride, count as an atom's unless the density has a maximum there.", "The values leave out spin–orbit coupling."], "caution": "The crystal's structure or ground state is in some doubt; see the notes after the results.", "structure": {"cell": {"a": 2.69, "b": 4.125, "c": 15.076}, "sites": [["Cu", "1a", 0, 0, 0], ["Cu", "1a", 0, 0, 0.2798], ["Cu", "1b", 0, 0.5, 0.0948], ["Cu", "1b", 0, 0.5, 0.7106], ["Cu", "1c", 0.5, 0, 0.4144], ["Cu", "1c", 0.5, 0, 0.6825], ["Cu", "1d", 0.5, 0.5, 0.245], ["Cu", "1d", 0.5, 0.5, 0.5631], ["Au", "1a", 0, 0, 0.8322], ["Zn", "1a", 0, 0, 0.5481], ["Zn", "1b", 0, 0.5, 0.3971], ["Zn", "1c", 0.5, 0, 0.1407], ["Zn", "1d", 0.5, 0.5, 0.9367]], "relaxed_in": "r²SCAN", "starting_structure": "a calculated one from the Alexandria database"}, "values": {"mean_charges_e": {"Cu": -0.05, "Au": -0.49, "Zn": 0.23}, "charges_of_unlike_sites_e": {"Cu1": -0.09, "Cu2": -0.09, "Cu3": -0.08, "Cu4": 0.11, "Cu5": -0.19, "Cu6": 0.03, "Cu7": -0.05, "Cu8": -0.07, "Zn1": 0.15, "Zn2": 0.21, "Zn3": 0.19, "Zn4": 0.37}, "mean_basin_volumes_Å3": {"Cu": 12.3, "Au": 20.3, "Zn": 12.2}}, "ground_state": {"method": "r²SCAN", "program": "our DFT code", "energy_above_hull_meV_per_atom": 72, "magnetic_order": "none"}, "notes_on_the_results": {"notes": ["The remaining notes are on the crystal's structure and ground state.", "The crystal's relaxation moved far from the starting structure."]}, "run_times": {"this_property": ["Our DFT code, r²SCAN single point with Bader charges (13 atoms, 504 k-points): 41 s on 16 vCPUs (Intel Xeon)."]}}